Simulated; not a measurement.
{"formula": "CaYAgAu", "space_group": "F-43m", "property": "Mössbauer parameters", "of": {"nucleus": "197Au"}, "method": {"name": "r²SCAN", "program": "dft", "known_error": "In our tests on ten salts, and no alloy, its splittings missed the measured ones by 0.4 mm/s on average, and by as much where they were small."}, "notes": ["The parameters are for atoms at rest. They are calculated with harder PAW data than usual. Velocities are for the γ ray of 77.3 keV.", "The line was fitted to shifts from −1.47 to +2.45 mm/s, so one outside that range may be further off.", "The values leave out spin–orbit coupling."], "values": {"sites": {"Au": {"isomer_shift_mm_per_s": null, "quadrupole_splitting_mm_per_s": 0}}}, "structure": {"cell": {"a": 7.207}, "sites": [["Ca", "4a", 0, 0, 0], ["Y", "4b", 0.5, 0.5, 0.5], ["Ag", "4c", 0.25, 0.25, 0.25], ["Au", "4d", 0.75, 0.75, 0.75]], "relaxed_in": "r²SCAN", "starting_structure": "a calculated one from the Alexandria database"}, "ground_state": {"method": "r²SCAN", "program": "dft", "energy_above_hull_meV_per_atom": 50, "magnetic_order": "none"}, "notes_on_the_results": {"notes": ["At Au the isomer shift comes out as +6.02 mm/s.", "By Löwdin's projections, Au's d orbitals hold 9.63 electrons. These counts move charge from anions to cations, so they compare only between sites with like neighbours, and to about 0.03 electron.", "The isomer shift is against a source in Pt, from the density at the nucleus by a straight line that is fitted to the measured shifts of 12 sites. It misses those by nearly a fifth of their range, so the shift isn't given as a value."]}, "run_times": {"this_property": ["r²SCAN single point with electric field gradients, 2 runs (4 atoms, 800 eV cutoff): 32 s (16×16×16 k-mesh) and 60 s (22×22×22 k-mesh) on 4 vCPUs (AMD EPYC).", "r²SCAN single point (4 atoms, 13×13×13 k-mesh): 14 s on 4 vCPUs (AMD EPYC).", "Together these used 7.1 vCPU-minutes."]}}